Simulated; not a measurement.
{"formula": "Ga2PbAt6", "space_group": "R3", "property": "Bader charges", "method": {"name": "r²SCAN+rVV10, with Bader's analysis of the density", "program": "our DFT code", "known_error": "In our tests on over 100 crystals, our DFT code's and VASP's mean charges of an element differed by 0.01 e in the median, and by about 0.3 e at most, in perchlorates, where our DFT code's match a calculation with all the electrons."}, "notes": ["A Bader charge is not an oxidation state: in a salt it's usually smaller, and in an alloy it also counts how the atoms share the space.", "Our own script averages the atoms' charges, and gives any maximum of the density on a bond between two like atoms of a non-metal or metalloid to those atoms.", "The values leave out spin–orbit coupling.", "The remaining notes are on the crystal's structure and ground state.", "Nearly all the compounds of At from which the hull is built are copies of like elements' compounds, so a missing competing phase is likelier than usual.", "Spin–orbit coupling, left out unless a result names it, is strong in At. In our r²SCAN tests it raised four astatides' formation energies by 0.2 eV per At atom, lowered KAtF₄'s by as much, and narrowed the astatides' gaps by up to 0.9 eV.", "The ground state's two gaps alone don't show whether spin–orbit coupling has inverted the bands.", "Without spin–orbit coupling, the gap in r²SCAN+rVV10 of a compound of Pb, Bi or Po can be far wider than the real one, as it is in PbTe and Bi₂Te₃.", "With spin–orbit coupling a gap in r²SCAN+rVV10 is usually too narrow, unless the bands are inverted, so it needn't be nearer the real one than the gap without."], "values": {"mean_charges_e": {"Ga": 0.6, "Pb": 0.87, "At": -0.34}, "mean_basin_volumes_Å3": {"Ga": 19.0, "Pb": 29.1, "At": 52.9}}, "structure": {"cell": {"a": 7.563, "c": 23.387}, "sites": [["Ga", "3a", 0, 0, 0], ["Ga", "3a", 0, 0, 0.1025], ["Pb", "3a", 0, 0, 0.3837], ["At", "9b", -0.0003, 0.6715, 0.8094], ["At", "9b", 0.0058, 0.3414, 0.2924]], "relaxed_in": "r²SCAN+rVV10", "starting_structure": "a guess, made by putting other elements into another crystal's structure, with its cell estimated from like compounds, by learned potentials and a fit to DFT's volumes"}, "ground_state": {"method": "r²SCAN+rVV10", "program": "our DFT code", "energy_above_hull_meV_per_atom": 0, "magnetic_order": "none"}, "run_times": {"this_property": ["Our DFT code, r²SCAN+rVV10 single point with Bader charges (9 atoms, 100 k-points): 95 s on 4 vCPUs (Intel Xeon)."]}}